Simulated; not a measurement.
{"material": "amorphous SiO₂/largely crystalline HfO₂ with an oxide layer of 75% Ge and 25% Nb", "family": "dipole layers between amorphous silica and largely crystalline hafnia", "design": {"dopant": "Nb", "codopant": "Ge", "share": 75}, "added_cations_1e14_per_cm2": {"Ge": 5.44, "Nb": 1.81}, "method": "Learned potentials made this structure. NEP89 quenched the two films, and PET-MAD relaxed them, and then, with every mass set to 25 u, melted the middle of the stack at 5000 K, held it at 3200 K for 4.5 ps, cooled it to 1400 K in 9 ps and then to 100 K, and relaxed it. r²SCAN at 500 eV (PAW, Γ point, dipole correction) then relaxed it for up to 12 steps, towards 0.12 eV/Å. Atoms tagged 0 stayed where the potentials put them, and those tagged 2 moved as one body. The undoped stacks' and crystalline oxides' values were calculated beforehand in the DFT code, with the same PAW files. A threshold shift is the vacuum step of a blank, which is the same stack with a layer of HfO₂, less this stack's.", "check_against_measurements": "This method missed its check: for six elements, differences between mean shifts were 0.32 V off, where 0.25 was allowed and predicting no change gives 0.44. That supports a large change's direction, and not its size. The other quantities are unchecked. No measured shift was compared for Ge. No measured shift was compared for Nb.", "limits": "There is no silicon channel, gate metal or fixed charge, and the layer was put at the interface by hand. The potentials have no explicit long-range electrostatics. PET-MAD's energies favour large dipoles more than r²SCAN's do, so it probably exaggerates differences between layers. The slab's free faces can set its gap. The melt's height is fixed by an assumed volume for each oxide, which the added thickness mostly repeats.", "note": "This is one small glass. Its step scatters from glass to glass by 0.6 to 1.2 V, depending on the layer, so only the mean of many is a prediction. A state's shares are as the DFT code divides it among the atoms, and another division would give other shares.", "zero_of_the_shifts": "The blank only adds HfO₂ to HfO₂, which should shift nothing, yet its vacuum step lies 0.26 ± 0.05 V from that of the stack with no layer, for an unknown cause. So the zero of these shifts is unsure by about that much, and those from the blank were mostly more negative than the measured ones. This layer's mean shift is negative from the blank and positive from the stack with no layer, so the calculation doesn't show which way it moves a threshold.", "threshold_shift_of_all_cells_V": {"mean": -0.084, "standard_error": 0.078, "cells": 128, "mean_from_the_stack_with_no_layer": 0.18}, "r2SCAN": {"vacuum_step_hafnia_less_silica_eV": -1.194, "slab_gap_eV": 3.428, "highest_filled_state_shares": {"O": 0.95, "Si": 0.0, "Hf": 0.04, "Ge": 0.01, "Nb": 0.0}, "lowest_empty_state_shares": {"O": 0.32, "Si": 0.01, "Hf": 0.02, "Ge": 0.05, "Nb": 0.6}, "threshold_shift_V": -0.429, "largest_force_left_eV_per_angstrom": 0.258, "dopants": {"Ge": {"effective_coordination_number": 4.1, "oxygen_bond_angstrom": 1.759, "share_of_its_oxygens_on_Si": 0.09, "share_of_its_oxygens_on_Hf": 0.64}, "Nb": {"effective_coordination_number": 4.38, "oxygen_bond_angstrom": 1.918, "share_of_its_oxygens_on_Si": 0.11, "share_of_its_oxygens_on_Hf": 0.44}}, "Si_O_Si_bridges": 46, "oxygens_on_one_Si": 4, "O_O_bonds": 0}, "structure_from_the_learned_potentials": {"cell_angstrom": [10.5, 10.5, 29.0], "elements": "O Si O Si O O O Si Si Si Si O O O O O O O Si O O O O O O O O Si Si O O O Si Si Si Si O O O O O Si O Si Si O O Si O O O Si Si Si O O Si O O O O O O O O O O Si Si O O Si O O O O Hf O Hf O Hf O O O O O O O Hf O O O O Hf O Hf Hf Hf Hf Hf O O O O O O O O Hf Hf O O O O O O O O Hf Hf O O Hf O Hf O O Hf O Hf O Hf O O Hf O Hf O Hf Hf O Hf O O Ge Ge Ge O Ge Nb O O Ge O O O Ge O O O Nb O O O O O O O O", "tags": "1110001101110111100011001101110100101100111100011110000000010000010000011221121111111212211212212211222212111121112221121222222221121121221211221111111111111111111111111", "positions_angstrom": [[4.947, 3.464, 15.758], [3.23, 1.994, 11.883], [6.493, 2.508, 9.957], [8.991, 2.382, 6.267], [5.299, 9.043, 7.166], [9.316, 6.219, 5.181], [2.603, 0.617, 12.507], [8.736, 0.956, 11.576], [4.609, 7.704, 7.749], [2.088, 4.718, 11.436], [6.219, 2.512, 11.599], [1.994, 10.124, 10.166], [9.418, 9.768, 7.528], [0.573, 5.038, 11.858], [6.922, 5.657, 9.575], [2.919, 6.03, 11.883], [4.384, 5.137, 9.437], [3.86, 3.095, 8.054], [1.38, 1.75, 6.626], [6.755, 5.609, 5.173], [6.213, 3.98, 12.326], [4.886, 7.64, 9.316], [10.026, 8.776, 5.18], [5.055, 3.831, 5.914], [2.592, 3.421, 12.311], [8.717, 1.219, 9.96], [8.08, 2.36, 7.621], [4.049, 7.123, 12.292], [9.677, 5.716, 11.479], [9.542, 7.286, 11.832], [10.437, 7.407, 7.379], [7.325, 1.467, 12.184], [5.292, 5.45, 5.847], [2.692, 6.386, 6.198], [2.621, 0.822, 9.285], [8.342, 5.941, 8.807], [5.396, 6.628, 11.506], [9.481, 5.495, 9.858], [0.071, 2.704, 6.539], [8.96, 0.892, 5.562], [2.051, 4.429, 9.813], [2.308, 9.706, 11.713], [10.132, 6.006, 15.825], [10.054, 8.738, 11.399], [9.948, 10.167, 6.03], [8.339, 5.241, 7.366], [8.464, 3.611, 5.348], [7.47, 1.607, 8.954], [4.375, 8.156, 18.796], [0.915, 9.056, 12.21], [4.817, 1.892, 12.065], [4.161, 2.634, 6.532], [5.199, 0.071, 7.681], [8.218, 5.172, 5.747], [0.951, 0.298, 6.028], [2.693, 2.35, 5.86], [10.4, 7.28, 5.748], [2.547, 5.174, 7.291], [3.906, 0.121, 8.659], [10.29, 8.7, 9.789], [8.208, 7.57, 8.647], [5.4, 6.366, 7.214], [3.919, 6.022, 5.164], [6.625, 0.3, 8.389], [1.715, 1.569, 8.189], [2.997, 1.985, 10.3], [4.995, 1.237, 6.555], [9.597, 8.398, 8.378], [3.162, 4.442, 8.619], [3.12, 7.67, 7.092], [1.366, 6.71, 5.346], [5.459, 6.226, 9.942], [8.293, 9.447, 16.62], [1.804, 9.64, 23.832], [1.805, 6.143, 23.836], [0.002, 6.169, 20.249], [2.902, 4.311, 19.913], [1.803, 2.64, 23.833], [1.044, 0.92, 19.292], [8.101, 3.028, 19.879], [6.436, 2.259, 16.349], [2.79, 6.202, 20.29], [4.887, 8.951, 16.111], [5.858, 6.074, 20.142], [2.771, 2.218, 19.753], [4.21, 4.393, 21.823], [8.41, 1.707, 15.93], [9.459, 4.398, 21.822], [2.955, 7.891, 23.408], [5.828, 10.101, 20.111], [0.524, 10.019, 17.516], [9.463, 7.89, 21.823], [9.46, 7.4, 17.71], [2.952, 0.891, 23.405], [6.73, 0.893, 22.019], [9.815, 4.319, 19.633], [0.369, 9.641, 22.303], [5.62, 6.142, 22.307], [2.621, 8.017, 19.573], [9.691, 7.944, 19.66], [9.456, 0.897, 21.82], [1.484, 4.393, 22.018], [9.496, 9.645, 23.771], [9.494, 2.645, 23.772], [7.866, 3.315, 14.454], [9.497, 6.142, 23.778], [4.107, 6.134, 16.466], [6.728, 7.012, 17.285], [6.245, 7.764, 19.1], [6.532, 4.28, 19.316], [6.734, 4.394, 22.017], [8.188, 5.578, 19.078], [9.659, 4.116, 17.534], [1.033, 8.41, 15.409], [4.206, 0.892, 21.822], [7.056, 6.142, 23.836], [4.246, 9.643, 23.78], [0.808, 1.93, 17.539], [4.317, 0.898, 19.516], [8.201, 0.893, 23.404], [4.368, 4.274, 18.506], [4.246, 6.14, 23.776], [8.206, 7.892, 23.407], [1.489, 7.892, 22.017], [2.952, 4.39, 23.407], [7.053, 2.644, 23.834], [6.736, 7.891, 22.018], [5.616, 2.644, 22.306], [7.055, 9.641, 23.833], [7.633, 1.022, 19.917], [9.406, 0.562, 19.089], [5.617, 9.641, 22.307], [7.238, 1.144, 17.974], [7.921, 8.753, 19.639], [0.367, 2.643, 22.304], [2.311, 4.096, 16.276], [8.204, 4.393, 23.406], [1.481, 0.892, 22.016], [5.426, 7.161, 15.556], [0.369, 6.143, 22.307], [5.683, 2.463, 20.141], [8.368, 5.703, 16.936], [4.211, 7.898, 21.825], [4.243, 2.642, 23.775], [1.226, 10.086, 15.884], [7.312, 4.693, 13.508], [3.947, 4.442, 16.743], [0.514, 9.366, 20.175], [0.835, 3.617, 17.057], [9.126, 0.35, 17.125], [10.353, 0.504, 15.196], [2.756, 0.3, 15.552], [0.43, 7.315, 16.657], [7.044, 5.862, 14.819], [0.225, 3.299, 15.158], [2.742, 10.178, 19.409], [4.447, 0.107, 16.024], [8.964, 9.872, 11.788], [8.622, 4.994, 12.428], [9.801, 1.774, 12.545], [9.548, 2.216, 14.418], [3.49, 8.616, 11.883], [1.545, 7.458, 18.022], [1.302, 4.41, 18.713], [6.949, 4.088, 17.376], [4.5, 7.148, 13.821], [0.253, 2.591, 20.267], [5.672, 0.906, 15.099], [4.657, 1.114, 17.51]]}, "structure_after_r2SCAN": {"cell_angstrom": [10.5, 10.5, 29.0], "elements": "O Si O Si O O O Si Si Si Si O O O O O O O Si O O O O O O O O Si Si O O O Si Si Si Si O O O O O Si O Si Si O O Si O O O Si Si Si O O Si O O O O O O O O O O Si Si O O Si O O O O Hf O Hf O Hf O O O O O O O Hf O O O O Hf O Hf Hf Hf Hf Hf O O O O O O O O Hf Hf O O O O O O O O Hf Hf O O Hf O Hf O O Hf O Hf O Hf O O Hf O Hf O Hf Hf O Hf O O Ge Ge Ge O Ge Nb O O Ge O O O Ge O O O Nb O O O O O O O O", "tags": "1110001101110111100011001101110100101100111100011110000000010000010000011221121111111212211212212211222212111121112221121222222221121121221211221111111111111111111111111", "positions_angstrom": [[4.572, 2.473, 15.405], [3.226, 1.903, 11.886], [6.545, 2.433, 9.953], [8.991, 2.382, 6.267], [5.299, 9.043, 7.166], [9.316, 6.219, 5.181], [2.53, 0.572, 12.514], [8.673, 0.628, 11.421], [4.609, 7.704, 7.749], [2.094, 4.62, 11.447], [6.205, 2.261, 11.556], [1.985, 10.079, 10.157], [9.418, 9.768, 7.528], [0.538, 4.752, 11.837], [6.93, 5.667, 9.595], [2.809, 5.998, 11.881], [4.392, 5.134, 9.41], [3.86, 3.095, 8.054], [1.38, 1.75, 6.626], [6.755, 5.609, 5.173], [6.198, 3.649, 12.388], [4.901, 7.639, 9.315], [10.026, 8.776, 5.18], [5.055, 3.831, 5.914], [2.725, 3.381, 12.322], [8.727, 1.044, 9.86], [8.08, 2.36, 7.621], [3.973, 7.063, 12.293], [9.712, 5.527, 11.403], [9.701, 7.076, 11.837], [10.437, 7.407, 7.379], [7.31, 1.185, 12.103], [5.292, 5.45, 5.847], [2.692, 6.386, 6.198], [2.601, 0.792, 9.285], [8.342, 5.941, 8.807], [5.316, 6.552, 11.507], [9.53, 5.44, 9.774], [0.071, 2.704, 6.539], [8.96, 0.892, 5.562], [2.066, 4.388, 9.816], [2.26, 9.668, 11.716], [9.829, 4.922, 15.501], [10.061, 8.551, 11.366], [9.948, 10.167, 6.03], [8.339, 5.241, 7.366], [8.464, 3.611, 5.348], [7.492, 1.567, 8.917], [3.946, 6.903, 18.55], [0.844, 9.045, 12.208], [4.803, 1.619, 11.956], [4.161, 2.634, 6.532], [5.199, 0.071, 7.681], [8.218, 5.172, 5.747], [0.951, 0.298, 6.028], [2.693, 2.35, 5.86], [10.4, 7.28, 5.748], [2.547, 5.174, 7.291], [3.906, 0.121, 8.659], [10.358, 8.583, 9.77], [8.208, 7.57, 8.647], [5.4, 6.366, 7.214], [3.919, 6.022, 5.164], [6.625, 0.3, 8.389], [1.715, 1.569, 8.189], [2.933, 1.952, 10.313], [4.995, 1.237, 6.555], [9.597, 8.398, 8.378], [3.162, 4.442, 8.619], [3.12, 7.67, 7.092], [1.366, 6.71, 5.346], [5.454, 6.217, 9.939], [7.84, 8.399, 16.108], [1.447, 8.52, 23.475], [1.448, 5.022, 23.479], [-0.35, 5.101, 19.896], [2.644, 3.241, 19.575], [1.445, 1.52, 23.475], [0.67, -0.158, 18.892], [7.761, 1.904, 19.519], [5.923, 1.191, 16.096], [2.398, 5.095, 20.033], [4.657, 8.133, 16.401], [5.555, 4.988, 19.848], [2.444, 1.158, 19.528], [3.852, 3.272, 21.466], [7.878, 0.785, 15.422], [9.102, 3.278, 21.464], [2.598, 6.771, 23.051], [5.367, 8.914, 19.772], [0.042, 9.002, 17.118], [9.105, 6.77, 21.466], [9.114, 6.358, 17.352], [2.594, -0.23, 23.048], [6.373, -0.227, 21.662], [9.497, 3.212, 19.303], [0.012, 8.52, 21.946], [5.263, 5.022, 21.95], [2.188, 6.884, 19.26], [9.281, 6.867, 19.307], [9.098, -0.223, 21.463], [1.127, 3.272, 21.661], [9.138, 8.524, 23.414], [9.136, 1.525, 23.415], [8.169, 3.033, 14.337], [9.14, 5.022, 23.421], [4.003, 5.206, 15.925], [6.434, 6.018, 17.225], [5.819, 6.806, 18.958], [6.229, 3.216, 18.991], [6.377, 3.273, 21.66], [7.895, 4.449, 18.76], [9.398, 3.004, 17.202], [0.56, 7.398, 15.023], [3.848, -0.228, 21.465], [6.699, 5.022, 23.478], [3.889, 8.523, 23.423], [0.792, 0.903, 17.218], [3.91, -0.173, 19.213], [7.844, -0.228, 23.047], [4.077, 3.311, 18.131], [3.889, 5.02, 23.419], [7.848, 6.771, 23.049], [1.132, 6.771, 21.659], [2.594, 3.27, 23.049], [6.696, 1.524, 23.476], [6.379, 6.77, 21.661], [5.259, 1.523, 21.949], [6.698, 8.521, 23.476], [7.32, -0.109, 19.537], [9.049, -0.404, 18.607], [5.26, 8.521, 21.95], [6.835, 0.002, 17.598], [7.597, 7.877, 19.342], [0.009, 1.522, 21.946], [1.986, 3.462, 16.09], [7.846, 3.272, 23.049], [1.123, -0.229, 21.659], [5.324, 6.505, 15.499], [0.011, 5.023, 21.95], [5.336, 1.361, 19.779], [8.065, 4.614, 16.615], [3.854, 6.778, 21.468], [3.886, 1.522, 23.418], [0.78, 9.064, 15.516], [7.445, 4.322, 13.398], [3.683, 3.581, 16.37], [0.127, 8.251, 19.799], [0.639, 2.607, 16.801], [8.622, -0.677, 16.638], [9.929, -0.425, 14.89], [2.38, -0.881, 15.168], [0.089, 6.262, 16.292], [6.98, 5.32, 14.759], [0.203, 2.214, 14.988], [2.369, 9.086, 18.993], [4.016, -0.902, 15.8], [8.799, 9.537, 11.62], [8.486, 4.856, 12.158], [9.804, 1.311, 12.384], [9.323, 1.466, 14.23], [3.42, 8.557, 11.887], [1.23, 6.387, 17.62], [0.982, 3.316, 18.487], [6.623, 3.006, 17.038], [4.438, 7.059, 13.813], [-0.112, 1.452, 19.914], [5.208, -0.151, 14.791], [4.213, 0.236, 17.205]]}, "run_times": ["melt and quench of 2 cells with the learned potential PET-MAD, 64 runs (169 atoms): 3,325 to 6,371 s each on 4 vCPUs (AMD EPYC, Intel Xeon).", "r²SCAN relaxation, 128 runs (169 atoms): 109 to 1,990 s each on 16 vCPUs (AMD EPYC, Intel Xeon).", "HSE06 single point, 4 runs (169 atoms): 419 to 728 s each on 16 vCPUs (AMD EPYC, Intel Xeon)."]}